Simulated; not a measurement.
{"formula": "RbMnAsO", "space_group": "Pmc2_1", "property": "relaxed structure and formation energy", "method": {"name": "r²SCAN", "program": "dft", "known_error": "On compounds other than oxides and halides in our tests, it missed measured formation enthalpies by 0.06 eV per atom and volumes by 1.6% on average. Its competing phases and elements may have used any of our builds. Put on one zero, their energies agreed within 0.13 meV per atom in nine of ten, but about one magnetic run in fifty ended in another state."}, "notes": ["The hull is built from a list of measured and predicted phases of these elements, in the same method. Most of those were relaxed by a learned potential and then loosely by DFT, which in a few left the potential's cell as it was.", "In our tests the cohesive energies of 22 transition metals missed by 0.4 eV per atom on average, and a compound carries its elements' errors in proportion.", "Our list of phases has no other structure of this formula, so none was compared.", "Its gap is called direct or indirect in the zone of the magnetic cell, which is twice as large as the crystal's primitive cell and folds its bands.", "r²SCAN can choose the wrong magnetic order, or give one to a crystal that really has none."], "caution": "Some of these results are doubtful; see the notes after them.", "values": {"formation_energy_eV_per_atom": -1.047, "energy_above_hull_meV_per_atom": 222, "cohesive_energy_eV_per_atom": 3.47, "band_gap_eV": 0.38, "gap_is_direct": false, "least_direct_gap_eV": 0.4, "density_g_per_cm3": 4.32, "volume_Å3_per_atom": 22.25, "magnetic_order": "antiferromagnetic", "kind_of_order_is_decided_in_this_method": true, "net_moment_μB_per_formula_unit": 0.0, "dimensions_of_bonding": 3, "is_polar": true, "nearest_neighbours_Å": {"Mn–O": 1.84, "Mn–As": 2.45, "Rb–O": 2.75}, "neighbours": {"Rb": "2 O at 2.75 and 2.76 Å (132° apart), 2 Rb at 3.24 Å and 2 As at 3.63 Å [RbO₂As₂, with angles of 53, 90, 131 and 132°; 2 more As at 3.81 Å]", "Mn": "2 O at 1.84 Å (124° apart) and 2 As at 2.45 and 2.48 Å [MnO₂As₂ tetrahedron, angles 102 to 125°]", "As": "2 Mn at 2.45 and 2.48 Å (140° apart) and 2 Rb at 3.63 Å", "O": "2 Mn at 1.84 Å (124° apart) and 2 Rb at 2.75 and 2.76 Å"}, "shortest_distances_of_other_pairs_Å": {"Mn–Mn": 3.24, "Rb–Mn": 3.67}, "lowest_mixture_of_other_formulas": [{"formula": "RbMnO2", "space_group": "P-1", "share_of_atoms": 0.409, "formation_energy_eV_per_atom": -1.965, "structure_is_from": "the Materials Project"}, {"formula": "RbMn2As2", "space_group": "I4/mmm", "share_of_atoms": 0.284, "formation_energy_eV_per_atom": -0.614, "structure_is_by_analogy": true}, {"formula": "Rb2As3", "space_group": "Fmmm", "share_of_atoms": 0.227, "formation_energy_eV_per_atom": -0.547, "structure_is_from": "the Materials Project"}, {"formula": "Mn3O4", "space_group": "I4_1/amd", "share_of_atoms": 0.08, "formation_energy_eV_per_atom": -2.083}], "energy_above_that_mixture_meV_per_atom": 222}, "structure": {"cell": {"a": 3.245, "b": 6.677, "c": 8.215}, "sites": [["Rb", "2a", 0, 0.1368, 0], ["Mn", "2b", 0.5, 0.3404, 0.365], ["As", "2b", 0.5, 0.3868, 0.6605], ["O", "2a", 0, 0.2186, 0.3298]], "relaxed_in": "r²SCAN", "before_relaxation": {"source": "a calculated one from the Open Quantum Materials Database", "space_group": "Pmc2_1", "cell": {"a": 3.328, "b": 7.059, "c": 8.143}, "sites": [["Rb", "2a", 0, 0.1524, 0], ["Mn", "2b", 0.5, 0.3172, 0.3808], ["As", "2b", 0.5, 0.4068, 0.6792], ["O", "2a", 0, 0.1924, 0.3425]]}}, "notes_on_the_results": {"notes": ["DFT reaches this structure both by itself and after a learned potential has taken the relaxation's first steps. No distortion of lower symmetry was looked for, except any that an order of spins or orbitals brings, so the crystal may be unstable against one.", "Through its 2 As and 2 O, Mn shares corners with 4 Mn (Mn–O/As–Mn 124 to 140°). That count leaves out Rb.", "The formation energy is relative to bcc Rb, antiferromagnetic δ-Mn (lower in r²SCAN than its usual form), black As (not its usual form) and O₂ molecules.", "Without a U, the gap in r²SCAN of a compound with moments on an open d shell can be several times too narrow."]}, "run_times": {"relaxation_and_ground_state": ["The learned potential PET-OMat, first guess at the structure, which DFT may not use (8 atoms): 11 s on 4 vCPUs (AMD EPYC).", "r²SCAN single point, 13 runs (8 atoms, spin-polarised): from 18 s (60 k-points) to 45 s (216 k-points, light settings) on 4 vCPUs (Intel Xeon), summing to 7.8 min.", "r²SCAN single point, 18 runs (spin-polarised): from 8 s (16 atoms, 84 k-points, light settings) to 51 s (32 atoms, 48 k-points, light settings) on 16 vCPUs (Intel Xeon), summing to 4.7 min.", "r²SCAN relaxation, 6 runs (spin-polarised): from 9 s (8 atoms, 96 k-points, 4 steps) to 49 s (8 atoms, 216 k-points, 11 steps) on 16 vCPUs (Intel Xeon), summing to 3.0 min.", "r²SCAN single point with band energies, 3 runs (16 atoms, 120 k-points, spin-polarised): from 23 s (bands at 22 k-points) to 32 s (bands at 83 k-points) on 16 vCPUs, summing to 84 s.", "Together these used 3.0 vCPU-hours."]}}